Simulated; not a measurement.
{"formula": "RbK3ZnSb2", "space_group": "P6_3/mmc", "property": "spin–orbit splittings at the band edges", "method": {"name": "r²SCAN with spin–orbit coupling", "program": "dft", "known_error": "In our tests on 11 semiconductors with no atom heavier than tellurium, r²SCAN's split-off energies were typically 5% under the measured ones (in Carrier and Wei, arXiv:cond-mat/0403409), while its gaps are usually too narrow, and its spin splittings have had only one test against measurement (Sakano et al., arXiv:1205.3005)."}, "notes": ["The bands, and so the gap, were made self-consistent with spin–orbit coupling, with no atom moved.", "The crystal has an inversion, which with time reversal keeps every level twofold, so no band's spins are split.", "The remaining notes are on the crystal's structure and ground state.", "The gap in r²SCAN+rVV10 is typically 20 to 30% too narrow, by our tests.", "With spin–orbit coupling a gap in r²SCAN+rVV10 is usually too narrow, so it needn't be nearer the real one than the gap without."], "structure": {"cell": {"a": 6.052, "c": 17.306}, "sites": [["Rb", "2b", 0, 0, 0.25], ["K", "2a", 0, 0, 0], ["K", "4f", "1/3", "2/3", 0.5976], ["Zn", "2c", "1/3", "2/3", 0.25], ["Sb", "4f", "1/3", "2/3", 0.1075]], "relaxed_in": "r²SCAN+rVV10", "starting_structure": "a calculated one, made by putting other elements into a structure from the Materials Project or the Crystallography Open Database and relaxing it with the learned potential PET-OMat"}, "values": {"r²SCAN_gap_without_the_coupling_eV": 1.48, "r²SCAN_gap_with_the_coupling_eV": 1.32, "valence_top_at": "Γ", "conduction_bottom_at": "Γ", "valence_spin_splitting_meV": 0, "valence_spin_splitting_coefficient_α_eV_Å": 0, "conduction_spin_splitting_meV": 0, "conduction_spin_splitting_coefficient_α_eV_Å": 0}, "ground_state": {"method": "r²SCAN+rVV10", "program": "dft", "energy_above_hull_meV_per_atom": 1, "magnetic_order": "none"}, "notes_on_the_results": {"notes": ["Without the coupling, neither edge is a threefold level that lies clear of the other bands, so no split-off energy is given.", "The remaining notes are on the crystal's structure and ground state.", "The crystal's relaxation began in space group C222_1 with 14 atoms in the primitive cell, and ended within 0.03 Å of the higher symmetry of space group P6_3/mmc."]}, "run_times": {"this_property": ["r²SCAN single point, 2 runs (14 atoms): 21 s (24 k-points) and 34 s (72 k-points) on 4 vCPUs (Intel Xeon).", "r²SCAN single point with band energies (14 atoms, 24 k-points, bands at 28 k-points): 11 s on 16 vCPUs (Intel Xeon).", "r²SCAN single point with band energies (14 atoms, 24 k-points, bands at 20 k-points): 37 s on 4 vCPUs (Intel Xeon).", "r²SCAN+SOC single point with band energies (14 atoms, 24 k-points, with a search for the band edges over many further k-points): 20 s on 16 vCPUs (AMD EPYC).", "Together these used 14 vCPU-minutes."]}}